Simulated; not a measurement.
{"formula": "PbTe", "space_group": "Fm-3m", "property": "lattice thermal conductivity", "of": {"temperature_K": 600}, "method": {"name": "the phonons' Boltzmann equation with three-phonon, four-phonon and isotope scattering, and wave-like tunnelling between branches, on forces from r²SCAN+rVV10", "program": "The DFT code, phono3py 4.13 and FourPhonon 1.3, with our own scripts for the force constants", "known_error": "In our tests near 300 K, some in PBEsol, crystals that were too anharmonic for this method or had imaginary modes came out at 0.3 to 4 times the measured value."}, "notes": ["Wavevectors q are in the reciprocal axes of the conventional cell.", "The vibrations are calculated without spin–orbit coupling, which can shift them with such heavy atoms.", "The remaining notes are on the crystal's structure and ground state.", "The ground state's two gaps alone don't show whether spin–orbit coupling has inverted the bands.", "Without spin–orbit coupling, the gap in r²SCAN+rVV10 of a compound of Pb, Bi or Po can be far wider than the real one, as it is in PbTe and Bi₂Te₃.", "With spin–orbit coupling a gap in r²SCAN+rVV10 is usually too narrow, unless the bands are inverted, so it needn't be nearer the real one than the gap without."], "caution": "Some of these results are doubtful; see the notes after them.", "values": {"conductivity_W_per_m_K": null}, "structure": {"cell": {"a": 6.491}, "sites": [["Pb", "4a", 0, 0, 0], ["Te", "4b", 0.5, 0.5, 0.5]], "relaxed_in": "r²SCAN+rVV10", "starting_structure": "a calculated one from the Materials Project"}, "measured": ["The measured thermal conductivity of the lattice is 2.5 W/(m K), at 300 K (quoted by Toher et al., arXiv:1407.7789, 2014).", "Defects scatter too, so a real sample's value tends to lie below a perfect crystal's."], "ground_state": {"method": "r²SCAN+rVV10", "program": "dft", "energy_above_hull_meV_per_atom": 0, "magnetic_order": "none"}, "notes_on_the_results": {"notes": ["The conductivity isn't settled, since in displacements as large as thermal motion's at 600 K the cubic forces are 38.8% of the harmonic ones, and we trust force constants of the lattice at rest only up to 30%. The fitted force constants give no imaginary phonon.", "Its phonons' widths are on average 12.3% of their frequencies, where we trust this perturbation theory only up to 8%. Without four-phonon scattering, whose calculated rates are unsure once they are so high, the mean width would be 7.4%. The solution itself came to 0.84 W/(m K), as a mean over directions. That and the figures below may be far off, and count as no values. In our tests, crystals that were too anharmonic mostly came out at 0.4 to 0.9 times their measured conductivities, but CuI at 4 times. The force constants were fitted to the forces in 72 randomly displaced supercells, with Born charges found by perturbation theory with r²SCAN.", "The heat capacity is 1.21 MJ/(m³ K). In displacements as large as classical thermal motion's, the cubic forces are 39% of the harmonic ones. The strongest bonds set that figure, which says little of a loosely held atom. Over all the modes, most of which carry little heat, the phonons' widths are on average 12.3% of their frequencies, and would be 7.4% without four-phonon scattering. Four-phonon collisions make 31% of the scattering of those that carry the heat.", "Half of the heat is carried by phonons below 40 cm⁻¹, and nine tenths below 85, in a spectrum that reaches 121. Half is carried by free paths of over 2.2 nm, in modes that hold 11% of the heat capacity. Half is carried by phonons that are faster than 1.5 km/s, and half by those that live longer than 1.4 ps. These medians follow whichever modes still carry the heat, so more scattering can raise them.", "By frequency, in steps of 10 cm⁻¹ from zero, the shares of the heat are 4, 12, 15, 20, 15, 7, 6, 8, 8 and 4%, with 2% above 100. By branch, counted from the lowest at each wavevector, they are 29, 22, 28, 8, 8 and 5%.", "These are the 8 modes with the largest shares of the heat on this mesh of 9,261 wavevectors, each with its number of equivalent wavevectors, its frequency, speed and lifetime, and their joint share: branch 3 at q = (1/21, 1/21, 1/21), ×8, 12 cm⁻¹, 2.8 km/s, 43 ps, 4.4%; branch 3 at q = (2/21, 2/21, 0), ×12, 21 cm⁻¹, 3.0 km/s, 7.5 ps, 1.1%; branch 2 at q = (2/21, 0, 0), ×6, 6 cm⁻¹, 1.2 km/s, 74 ps, 1.0%; branch 1 at q = (2/21, 0, 0), ×6, 6 cm⁻¹, 1.2 km/s, 74 ps, 1.0%; branch 3 at q = (1/7, 1/21, 1/21), ×24, 27 cm⁻¹, 3.3 km/s, 3.0 ps, 0.9%; branch 2 at q = (1/7, 1/21, 1/21), ×24, 13 cm⁻¹, 1.9 km/s, 8.6 ps, 0.9%; branch 1 at q = (5/21, 1/7, 1/21), ×48, 18 cm⁻¹, 1.6 km/s, 7.0 ps, 0.9%; branch 3 at q = (2/21, 2/21, 2/21), ×8, 23 cm⁻¹, 2.7 km/s, 12 ps, 0.8%. The modes nearest Γ also stand for the longer waves that the mesh misses, so their shares, and those of the lowest frequencies, depend on the mesh. The four-phonon rates are sampled at random, so the lifetime and share of a mode that is scattered mostly that way can be far off.", "It would be 58% higher without four-phonon scattering, the same with one isotope of each element, and 7% lower by relaxation times, which treat every collision as resisting the flow. Tunnelling between modes gives 15% of it, or 0.13 W/(m K), which is left out of the shares of the heat above. Our own correction for the longest sound waves, which phono3py's mesh samples poorly, gives 3% of the conductivity. In grains of 100 nm, whose walls scatter every phonon, it is 0.78 W/(m K), or 93% as much. Of the heat in those grains, tunnelling aside, half is carried below 42 cm⁻¹ and nine tenths below 86, and the lowest three branches carry 77%. Tunnelling isn't calculated again for the mean values without four-phonon scattering, with one isotope of each element and in grains, but is held at 0.13 W/(m K).", "By the fitted force constants, the lowest optical mode at Γ is 39 cm⁻¹, with 62% of its kinetic energy on Te and 38% on Pb; and the lowest mode of the waves that double the cell, at X, is 25 cm⁻¹, moving the atoms mostly across the wavevector, with 85% of its kinetic energy on Pb and 15% on Te. Under 40 cm⁻¹ the fit can be off by tens of cm⁻¹, and can hide a weak instability.", "At 600 K its phonons are strongly damped. Heat then also shifts their frequencies, which is left out, and can change the value by a third or more.", "A separate calculation of its harmonic spectrum, by frozen waves, found no imaginary mode at its own wavevectors.", "The remaining notes are on the crystal's structure and ground state.", "The crystal's relaxation moved far from the starting structure.", "The crystal's relaxation began in space group Pnma with 8 atoms in the primitive cell, and ended within 0.03 Å of the higher symmetry of space group Fm-3m."]}, "run_times": {"this_property": ["Drawing of randomly displaced supercells: 1 s on 4 vCPUs (AMD EPYC).", "r²SCAN+rVV10 single point, 76 runs: from 9 s (30 atoms, 6 k-points) to 36 s (32 atoms, 24 k-points) on 16 vCPUs (AMD EPYC), summing to 20 min.", "r²SCAN DFPT permittivity and Born charges with their ground state (2 atoms, 7×7×7 k-mesh, 11×11×11 k-mesh for the density and further k-points of its own for the field's response): 34 s on 4 vCPUs (AMD EPYC).", "phono3py and FourPhonon, phonon Boltzmann transport with three-phonon scattering and randomly sampled four-phonon processes, after a fit of force constants to given forces (2 atoms, 9,261 three-phonon q-points): 2.1 min on 16 vCPUs (AMD EPYC).", "Together these used 6.0 vCPU-hours."]}}